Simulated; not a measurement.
{"formula": "CuAlSe2", "space_group": "I-42d", "property": "self-trapping of a carrier as a small polaron", "of": {"carrier": "hole"}, "method": {"name": "r²SCAN supercell at one k-point, searched from several distortions in PBEsol, with the carrier's self-interaction avoided by taking its energy from an orbital of the distorted, neutral cell and its forces from a run with a twentieth of it", "program": "VASP 6.6.1, with our DFT code for the permittivities", "known_error": "In 34 cases in oxides and halides, of which only three were free holes, it agreed with measurement on whether a carrier traps itself."}, "notes": ["A starting distortion around a single atom was calculated for Cu and Se, and for no other element.", "The remaining notes are on the crystal's structure and ground state.", "r²SCAN puts Cu's and Ag's filled d levels too high, so such a compound's gap is typically 0.6 to 1.1 eV too narrow, and can close."], "values": {"trapping_energy_eV": 0.0}, "structure": {"cell": {"a": 5.595, "c": 11.046}, "sites": [["Cu", "4a", 0, 0, 0], ["Al", "4b", 0, 0, 0.5], ["Se", "8d", 0.2526, 0.25, 0.125]], "relaxed_in": "r²SCAN", "starting_structure": "a measured one from the Crystallography Open Database"}, "ground_state": {"method": "r²SCAN", "program": "our DFT code", "energy_above_hull_meV_per_atom": 0, "magnetic_order": "none"}, "notes_on_the_results": {"notes": ["The supercell has 48 atoms, and its images lie 10.4 Å apart. In that cell, at one k-point, VASP relaxed four starting distortions with PBEsol, in which none bound the hole, and then the likeliest of them with r²SCAN. In r²SCAN, at that k-point, the undistorted cell's highest filled orbital is 70% on Cu and 28% on Se, counting only what lies within spheres about the atoms.", "No self-trapped hole was found. From the likeliest starting structure it spread through the cell in both functionals, even when the forces that it exerts on the atoms were artificially increased. So the trapping energy is given as 0. A large polaron, wider than the cell, isn't ruled out."]}, "run_times": {"this_property": ["Our DFT code, r²SCAN single point (8 atoms, 75 k-points): 9 s on 4 vCPUs (Intel Xeon).", "Our DFT code, r²SCAN DFPT Γ-point phonons, permittivity and Born charges with their ground state (8 atoms, 5×5×5 k-mesh, 6×6×6 k-mesh for the field's response in a reduced basis): 4.8 min on 16 vCPUs (Intel Xeon).", "pydefect, finite-size charge corrections: 2 s on 4 vCPUs (AMD EPYC)."]}}